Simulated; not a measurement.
{"formula": "LiAlSi2O6", "space_group": "C2/c", "property": "point defect", "of": {"defect": "N on O's site", "site": ["O", "8f", 0.1095, 0.4171, 0.1416]}, "method": {"name": "HSE06 supercell at one k-point, with the atoms held where r²SCAN left them after a search in PBEsol, and corrected for its size", "program": "VASP 6.6.1, with our DFT code for the band gap and the permittivities, and pydefect 0.10.1 for the correction"}, "notes": ["Only the nearest neighbours are listed, so longer bonds may be left out.", "The remaining notes are on the crystal's structure and ground state.", "The gap in r²SCAN is typically 20 to 30% too narrow, by our tests."], "caution": "Some of these results are doubtful; see the notes after them.", "structure": {"cell": {"a": 9.495, "b": 8.388, "c": 5.221, "beta": 110.42}, "sites": [["Li", "4e", 0, 0.2284, 0.25], ["Al", "4e", 0, 0.5929, 0.25], ["Si", "8f", 0.2061, 0.0937, 0.7416], ["O", "8f", 0.1095, 0.4171, 0.1416], ["O", "8f", 0.1348, 0.2673, 0.6997], ["O", "8f", 0.1441, 0.0158, 0.4367]], "relaxed_in": "r²SCAN", "starting_structure": "a measured one from the Crystallography Open Database"}, "values": {"host_band_gap_eV": 7.54, "stable_charges": null, "transition_levels": [{"charges": "+1/0", "above_valence_band_eV": null, "below_conduction_band_eV": null}, {"charges": "0/-1", "above_valence_band_eV": 2.7, "below_conduction_band_eV": 4.84}]}, "ground_state": {"method": "r²SCAN", "program": "our DFT code", "energy_above_hull_meV_per_atom": 7, "magnetic_order": "none"}, "notes_on_the_results": {"notes": ["Charges from +1 to −1 were calculated, in a supercell of 80 atoms whose images lie 9.5 Å apart. There, at one mean-value k-point, away from Γ, VASP relaxed eleven defect structures with PBEsol, and then, with r²SCAN, the best at each charge that the defect held. A relaxation stops, often at its first step in the second functional, once it is predicted to gain under 4 meV more in the first or 8 meV in the second, and that gain is counted. One that runs out of steps may have up to 50 meV left. The size correction (after Kumagai and Oba) uses a static permittivity of 7.0 to 13.4 by axis. Of three sites it is on the one that is lowest at a charge of −1, by 0.02 and 0.62 eV in PBEsol. Its other charges were started only there, and on another site its levels may differ.", "VASP then ran HSE06 on three of the defect's structures and on the perfect cell, with the atoms held. Those are the states that were stable in r²SCAN or might become so, and the hybrid hasn't tested any other charge. The valence-band top is the perfect cell's highest level, moved by r²SCAN's step from its k-point to the true top, and the gap of 7.5 eV is HSE06's by our DFT code.", "The study in r²SCAN has these doubts. At a charge of +1, but for the move of the valence-band top to HSE06's, holes are bound hardly more deeply than in the perfect crystal, if at all, and may lie on the host. So that charge isn't counted. Whether a charge more positive than 0 is stable isn't known, since that turns on an energy that this method can't give. The hybrid ran only on its structures, so a level beside a charge of +1 isn't settled here either.", "As the Fermi level rises through the gap, the defect's charge seems to go from +1 to 0, then −1. (+1/0) isn't settled, and came out 0.08 eV above the valence-band top and 7.46 eV below the conduction-band bottom. (0/−1) lies 2.70 eV above the valence-band top and 4.84 eV below the conduction-band bottom.", "Counting from the valence-band top, the study from r²SCAN's energies, in the same gap, has (+1/0) at 0.45 eV; (0/−1) at 2.83 eV. Not all of that study's levels are settled.", "At a charge of −1, it has 1 Si at 1.64 Å, 2 Al at 1.87 to 1.91 Å and 1 Li at 1.96 Å, where O had 1 Si at 1.64 Å, 2 Al at 1.95 to 2.00 Å and 1 Li at 2.08 Å. At a charge of 0, with one unpaired electron and 80% of the atoms' spin on one N, it has 1 Si at 1.71 Å and 2 Al at 1.95 to 1.98 Å, where O had 1 Si at 1.64 Å, 2 Al at 1.95 to 2.00 Å and 1 Li at 2.08 Å (of which 1 Li is now 2.34 Å away). At a charge of +1, it has 1 Si at 1.74 Å and 2 Al at 1.99 Å, where O had 1 Si at 1.64 Å, 2 Al at 1.95 to 2.00 Å and 1 Li at 2.08 Å (of which 1 Li is now 2.69 Å away).", "At a charge of +1, HSE06 leaves a force of 1.0 eV/Å, net of any in the perfect cell, on an atom, so that state might gain up to some tenths of an eV by relaxing.", "HSE06 often makes so wide a gap too narrow, by a few tenths of an eV or, in the widest, by over 2 eV, so levels may lie further from one edge or both than is given, and one just inside the true gap may be missed."], "on_the_method": {"known_error": "Only two deep acceptors' levels were checked, which were 0.06 and 0.13 eV deeper than measured."}}, "run_times": {"this_property": ["Our DFT code, r²SCAN single point (20 atoms, 48 k-points): 7 s on 4 vCPUs (AMD EPYC).", "Our DFT code, HSE06 single point with band energies (20 atoms, 30 k-points, bands at 1 k-point): 32 s on 16 vCPUs (AMD EPYC).", "Our DFT code, r²SCAN single point with band energies (20 atoms, 96 k-points, bands at 4 k-points): 13 s on 4 vCPUs (AMD EPYC).", "Our DFT code, r²SCAN DFPT Γ-point phonons, permittivity and Born charges with their ground state (20 atoms, 48 k-points, further k-points of its own for the field's response): 26 s on 16 vCPUs (AMD EPYC).", "pydefect, finite-size charge corrections, 12 runs: 2 to 3 s each on 4 vCPUs (AMD EPYC), summing to 27 s.", "Its runs, timed or not, include those on the perfect crystal, and the semilocal search for the defect's structures."]}}